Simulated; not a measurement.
{"material": "amorphous MgAl₂O₄", "defect": "interstitial H", "method": "These results are calculated by density functional theory, in the hybrid HSE06 unless a key names another functional. The film is modelled by 6 periodic cells, with no surface, which were chosen from 8 for a low energy and a wide gap. First the learned potential PET-MAD-S 1.6 quenched them from the melt at about 60 K/ps, with springs to keep hot anions from pairing. r²SCAN then aged each by keeping whichever of over 100 local disturbances lowered it, and r²SCAN+rVV10 relaxed it to zero stress. Plain r²SCAN then relaxed its atoms once more. Each site is a random hollow of a cell. The film only relaxes about the defect, and isn't melted or annealed with it, so an impurity that was there during growth may be bonded otherwise. The search can move the defect by a bond or more, and to another place at each charge. Our plane-wave PAW DFT code relaxed each charge at fixed volume and spin, first in r²SCAN (500 eV) from distorted starts and from the neighbouring charges' structures, and then in HSE06 (450 eV) from the best of those, at the k-point (¼, ¼, ¼), with Γ too for the band edges. Spin–orbit coupling and zero-point motion are left out. Charged cells have Kumagai and Oba's correction, and vertical levels that of Gake et al., both in our own code, with the film's dielectric constants from perturbation theory in r²SCAN, at Γ in one to three of its cells.", "known_error": "In our tests, mostly on vacancies, H and main-group guests in oxides and nitrides, a site's thermodynamic level in HSE06 moved by 0.05 eV in VASP at the same structures (root mean square), by 0.2 in a cell four times as large, and by 0.2 with 60% more starts, which moved a mean of six sites by 0.1. Most hardly moved, and a few by 1 eV or more. Those starts moved HSE06's vertical levels by 0.4 eV, and formation energies in both HSE06 and r²SCAN by 0.2, apart from two sites in Si₃N₄. Where we compared them, HSE06's gaps of such cells lay from about 1.5 eV under measured ones (SiO₂ and AlN) to about 1 over (Nb₂O₅), so whether a level near an edge is in a real film's gap isn't settled.", "check_against_measurements": "In HSE06, eleven vertical levels in amorphous oxides were 0.9 eV from measured absorption, photoemission and detrapping energies (root mean square), which misses our bar of 0.6, though an absorption also has the attraction that these leave out. The error in a change was 1.2 eV, against 2.1 for predicting none. HSE06's thermodynamic levels in two silicate glasses failed against redox potentials in melts: under 80% of pairs were in order, and changes were worse than predicting none. A melt compensates each charge and these cells don't, and the errors follow the defect's charge, by about 1 eV for each unit.", "definitions": "A level is the Fermi level at which two relaxed charges are equal in energy, whatever barrier lies between them. A vertical level keeps the atoms of its first charge, and has no attraction between electron and hole. Each method's edges are its own highest filled and lowest empty levels of the same cell with nothing added. They can be tail states, and they and the film's own traps can lie on the miscoordinated atoms that a fast quench leaves. U is the level at which a charge gains an electron less that at which it loses one. It is given only at sites where every carrier is on or beside the defect, so its mean needn't be the difference of the mean levels. A carrier counts as spread if under about half of it lies in a sphere of 15 atoms' volume. So small a cell can't hold a shallow, hydrogen-like state. A state with no unpaired electron is spin-restricted. Each method has its own state of each charge, which is the lowest that it found, except that one with a spread carrier has to be 0.7 eV lower to count, and one with a carrier trapped elsewhere 0.5 eV. Charges that weren't tried can be lower, as the film itself can trap further carriers. A bond is any contact within 0.45 Å of the covalent radii's sum that no third atom bridges at over 80°. Formation energies have the Fermi level at the method's own valence edge, and exchange atoms with H₂ molecules. They leave out what the glass itself gained, where undoing the defect shows a gain. An atom's spin or share is that in its Voronoi cell.", "charges_tried": ["+1", "0", "−1"], "site": "3 of 6", "place_angstrom": [7.78, 5.28, 5.16], "the_host_cells_atoms_by_number_of_bonds_in_r2scan": {"Al": {"4": 21, "5": 7, "6": 2}, "Mg": {"4": 1, "5": 12, "6": 2}, "O": {"2": 1, "3": 33, "4": 24, "5": 2}}, "structure_before_relaxing_made_from_the_r2scan_host": {"lattice_angstrom": [[10.257, -0.256, -0.118], [-0.259, 10.876, 0.151], [-0.118, 0.155, 10.275]], "positions_angstrom": {"Al1": [0.08, 9.85, 8.34], "Al2": [6.68, 8.64, 2.42], "Al3": [3.93, 1.21, 4.32], "Al4": [9.48, 2.02, 6.4], "Al5": [6.28, 7.71, 5.24], "Al6": [9.36, 8.42, 5.81], "Al7": [4.27, 3.64, 5.58], "Al8": [3.64, 8.59, 7.14], "Al9": [1.14, 7.04, 7.9], "Al10": [1.78, 1.08, 2.44], "Al11": [5.8, 4.53, 0.41], "Al12": [5.27, 0.43, 6.73], "Al13": [1.16, 3.9, 8.46], "Al14": [3.77, 10.62, 1.13], "Al15": [3.07, 3.81, 2.87], "Al16": [6.64, 5.72, 3.09], "Al17": [9.56, 0.28, 4.12], "Al18": [2.87, 5.58, 10.23], "Al19": [6.79, 10.56, 4.98], "Al20": [8.69, 4.76, 9.25], "Al21": [5.14, 2.03, 1.68], "Al22": [5.71, 8.4, 9.66], "Al23": [9.44, 7.4, 2.66], "Al24": [7.99, 2.78, 1.18], "Al25": [7.28, 2.84, 4.12], "Al26": [9.57, 4.56, 3.01], "Al27": [2.18, 1.19, 9.65], "Al28": [8.18, 6.97, 7.84], "Al29": [7.14, -0.04, 0.46], "Al30": [7.73, 10.25, 8.13], "Mg31": [1.93, 0.37, 6.34], "Mg32": [3.72, 7.47, 2.18], "Mg33": [9.62, 1.3, 9.29], "Mg34": [0.47, 7.15, 0.47], "Mg35": [3.81, 6.49, 5.07], "Mg36": [9.17, 4.87, 5.99], "Mg37": [2.66, 8.81, 10.04], "Mg38": [5.04, 6.29, 7.92], "Mg39": [1.63, 9.12, 3.28], "Mg40": [6.68, 3.42, 6.85], "Mg41": [9.62, 10.1, 1.17], "Mg42": [0.87, 3.24, 1.13], "Mg43": [4.36, 3.18, 8.61], "Mg44": [1.13, 6.76, 5.01], "Mg45": [1.37, 3.26, 5.03], "O46": [3.25, 1.27, 1.29], "O47": [4.48, 5.37, 9.58], "O48": [2.63, 7.43, 3.85], "O49": [1.04, 8.44, 9.01], "O50": [4.62, 4.54, 7.04], "O51": [3.19, 4.61, 4.5], "O52": [8.31, 3.09, 5.68], "O53": [8.67, 1.04, 7.57], "O54": [1.17, 0.63, 8.26], "O55": [7.57, 4.23, 0.18], "O56": [0.3, 1.49, 5.36], "O57": [2.46, 2.87, 9.02], "O58": [6.73, 2.59, 2.36], "O59": [9.47, 3.14, 2.0], "O60": [7.78, 7.21, 5.97], "O61": [6.44, 10.02, 9.43], "O62": [7.67, 7.18, 2.67], "O63": [0.44, 3.57, 6.93], "O64": [4.27, 2.52, 3.14], "O65": [5.5, 8.2, 1.16], "O66": [8.5, 9.8, 5.03], "O67": [2.54, 6.92, 0.66], "O68": [5.88, 3.38, 5.03], "O69": [8.71, 8.76, 7.62], "O70": [2.98, 9.26, 1.77], "O71": [1.73, 5.55, 8.79], "O72": [5.24, 2.89, 0.17], "O73": [3.17, 2.18, 5.63], "O74": [6.64, 7.19, 8.77], "O75": [5.64, 0.32, 1.32], "O76": [7.9, 4.92, 7.66], "O77": [9.32, 6.39, 9.23], "O78": [0.14, 8.65, 1.71], "O79": [5.43, 0.59, 4.91], "O80": [5.48, 1.95, 7.55], "O81": [5.45, 5.27, 1.91], "O82": [2.43, 11.02, 3.89], "O83": [-0.14, 8.08, 4.34], "O84": [3.36, -0.14, 9.6], "O85": [0.92, 1.26, 0.61], "O86": [2.45, 7.29, 6.71], "O87": [10.0, 3.5, 9.45], "O88": [0.29, 0.18, 2.87], "O89": [7.74, 9.83, 1.75], "O90": [5.58, 6.46, 4.23], "O91": [3.52, 10.31, 6.87], "O92": [0.55, 9.61, 6.58], "O93": [10.09, 6.56, 6.64], "O94": [2.58, 4.32, 1.26], "O95": [8.13, 1.36, 0.19], "O96": [7.96, 1.1, 4.1], "O97": [-0.27, 6.12, 2.09], "O98": [4.14, 8.21, 8.82], "O99": [6.49, 10.28, 6.78], "O100": [9.13, 10.2, 9.5], "O101": [7.89, 4.6, 3.61], "O102": [4.93, 7.65, 6.36], "O103": [0.27, 4.95, 4.59], "O104": [1.63, 2.76, 3.06], "O105": [6.18, 9.08, 4.08], "H106": [7.78, 5.28, 5.16]}}, "gap_in_hse06_ev": 5.14, "gap_in_r2scan_ev": 4.09, "levels": [{"charges": "+1/0", "above_valence_edge_in_hse06_ev": 5.02, "below_conduction_edge_in_hse06_ev": 0.11, "above_valence_edge_in_r2scan_ev": 4.16}, {"charges": "0/−1", "above_valence_edge_in_hse06_ev": 2.38, "below_conduction_edge_in_hse06_ev": 2.76, "above_valence_edge_in_r2scan_ev": 1.41}, {"charges": "+1/−1", "above_valence_edge_in_hse06_ev": 3.7, "below_conduction_edge_in_hse06_ev": 1.44, "above_valence_edge_in_r2scan_ev": 2.79}], "vertical_levels": [{"from_charge": "0", "to_charge": "+1", "above_valence_edge_in_hse06_ev": 3.61, "below_conduction_edge_in_hse06_ev": 1.53}], "u_by_charge_in_hse06_ev": {"0": -2.65}, "states_in_hse06": [{"charge": "+1", "unpaired_electrons": 0, "carriers": "on or beside the defect", "lowest_of_the_charges_tried_at_fermi_levels": "below 3.70 eV", "formation_energy_in_hse06_ev": -3.13, "formation_energy_in_r2scan_ev": -2.21, "correction_included_in_hse06_ev": 0.26, "bonds_of_the_added_H": "O at 0.97 Å", "unpaired_electrons_tried_in_either_method": [0], "starts": {"HSE06": 1, "r²SCAN": 33}, "largest_force_ev_per_angstrom": 0.012, "relaxed_positions_of_atoms_that_moved_over_0.15_angstrom": {"Mg40": [6.71, 3.63, 6.78], "Mg43": [4.29, 3.31, 8.66], "O50": [4.75, 4.46, 7.05], "O80": [5.52, 1.8, 7.7], "H106": [6.04, 1.52, 8.47]}}, {"charge": "0", "unpaired_electrons": 1, "carriers": "on or beside the defect", "formation_energy_in_hse06_ev": 1.89, "formation_energy_in_r2scan_ev": 1.95, "bonds_of_the_added_H": "O at 0.97 Å", "atoms_with_most_spin": [{"atom": "Mg40", "spin": 0.24, "from_the_added_atom_angstrom": 2.6, "bonds": "O at 1.98, O at 2.00, O at 2.05, O at 2.31 Å"}, {"atom": "H106", "spin": 0.15}], "other_minima": [{"uncorrected_energy_over_this_in_hse06_ev": 0.5, "unpaired_electrons": 1}], "unpaired_electrons_tried_in_either_method": [1], "starts": {"HSE06": 2, "r²SCAN": 33}, "largest_force_ev_per_angstrom": 0.041, "relaxed_positions_of_atoms_that_moved_over_0.15_angstrom": {"Al12": [5.18, 0.21, 6.67], "Mg40": [6.74, 3.72, 6.84], "O76": [8.0, 5.08, 7.6], "O80": [5.24, 1.64, 7.74], "O91": [3.42, 10.19, 6.83], "H106": [6.08, 1.69, 8.22]}}, {"charge": "−1", "unpaired_electrons": 0, "lowest_of_the_charges_tried_at_fermi_levels": "above 3.70 eV", "formation_energy_in_hse06_ev": 4.27, "formation_energy_in_r2scan_ev": 3.36, "correction_included_in_hse06_ev": 0.17, "bonds_of_the_added_H": "Al at 1.68, Al at 1.70 Å", "other_minima": [{"uncorrected_energy_over_this_in_hse06_ev": 0.14, "unpaired_electrons": 0}], "unpaired_electrons_tried_in_either_method": [0], "starts": {"HSE06": 2, "r²SCAN": 25}, "largest_force_ev_per_angstrom": 0.026, "relaxed_positions_of_atoms_that_moved_over_0.15_angstrom": {"Al11": [5.76, 4.56, 0.59], "Al15": [3.32, 3.91, 2.78], "Al16": [6.48, 5.69, 2.88], "O55": [7.53, 4.04, 0.03], "O62": [7.67, 7.25, 2.83], "O81": [4.89, 4.84, 2.21], "O90": [5.49, 6.58, 4.02], "H106": [6.62, 5.95, 11.5]}}]}